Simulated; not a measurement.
{"formula": "LuTaO4", "space_group": "C2/c", "property": "Seebeck coefficient against doping and temperature", "of": {"carriers": "holes"}, "method": {"name": "Boltzmann equation at a constant relaxation time, on r²SCAN's bands with spin–orbit coupling", "program": "The DFT code and BoltzTraP2 26.3.1"}, "notes": ["r²SCAN puts lutetium's filled 4f level too high, which may make the holes too heavy. In our tests on 66 wide-gap oxides of Lu, their conductivity mass in r²SCAN was typically 1.5 times that on HSE06's bands, and in 20 it was over twice that.", "BoltzTraP2 interpolated the bands from 272 k-points that symmetry leaves distinct, and misses further points near the edges by about 1 meV.", "Each mass is that of one parabolic band with as many holes and the same conductivity or Seebeck coefficient.", "The values without an axis are for grains of all orientations side by side. In so low a symmetry the axes are the conductivity's principal ones, which are found anew at each doping and temperature.", "While one sign of carrier conducts, the coefficient depends on how the relaxation time changes with energy, and not on its length. The second set of values has scattering in proportion to the density of states, which in doped crystals missed measurements by more, nearly always falling short, and sometimes had the wrong sign.", "Doping only moves the Fermi level in the static crystal's bands, which is crude at 10²¹ per cm³. Phonon drag and polarons are left out, and whether the crystal can be so doped or so heated isn't calculated.", "The remaining notes are on the crystal's structure and ground state.", "In a wide-gap oxide of Ti, V, Nb, Ta, Mo or W, the gap in r²SCAN is typically 0 to 15% below the measured edge of absorption, by our tests."], "caution": "Some of these results are doubtful; see the notes after them.", "structure": {"cell": {"a": 6.918, "b": 10.831, "c": 5.025, "beta": 131.04}, "sites": [["Lu", "4e", 0, 0.1314, 0.25], ["Ta", "4e", 0, 0.6033, 0.25], ["O", "8f", 0.1612, 0.2887, 0.6608], ["O", "8f", 0.246, 0.4684, 0.2173]], "relaxed_in": "r²SCAN", "starting_structure": "a calculated one from the Materials Project"}, "values": {"net_doping_per_cm3": [1e+18, 1e+19, 1e+20, 1e+21], "seebeck_coefficient_microvolt_per_K": {"300 K": [650, 452, 259, 98], "600 K": [760, 562, 365, 184], "900 K": [828, 629, 432, 241]}, "seebeck_coefficient_with_scattering_by_density_of_states_microvolt_per_K": {"300 K": [587, 389, 200, 38], "600 K": [683, 485, 288, 101], "900 K": [747, 549, 351, 158]}, "seebeck_coefficient_by_axis_microvolt_per_K": {"best conducting": {"300 K": [637, 439, 245, 84], "600 K": [738, 540, 344, 162], "900 K": [806, 608, 410, 219]}, "second": {"300 K": [681, 483, 289, 120], "600 K": [784, 586, 388, 202], "900 K": [842, 643, 446, 252]}, "third": {"300 K": [665, 467, 272, 106], "600 K": [792, 594, 398, 221], "900 K": [863, 664, 467, 276]}}, "conductivity_over_relaxation_time_1e18_per_ohm_m_s": {"300 K": [0.01, 0.1, 1.0, 8.3], "600 K": [0.0069, 0.069, 0.68, 5.8], "900 K": [0.0044, 0.044, 0.44, 4.0]}, "conductivity_over_relaxation_time_by_axis_1e18_per_ohm_m_s": {"best conducting": {"300 K": [0.02, 0.2, 1.9, 14], "600 K": [0.012, 0.12, 1.1, 9.1], "900 K": [0.0067, 0.067, 0.66, 5.8]}, "second": {"300 K": [0.0067, 0.067, 0.68, 7.1], "600 K": [0.0057, 0.057, 0.56, 5.2], "900 K": [0.004, 0.04, 0.39, 3.7]}, "third": {"300 K": [0.0043, 0.043, 0.43, 3.8], "600 K": [0.0034, 0.034, 0.33, 3.1], "900 K": [0.0026, 0.026, 0.25, 2.4]}}, "fermi_level_below_the_valence_band_top_eV": {"300 K": [-0.13, -0.07, -0.01, 0.09], "600 K": [-0.33, -0.22, -0.09, 0.04], "900 K": [-0.58, -0.4, -0.22, -0.03]}, "conductivity_mass_in_electron_masses": {"300 K": [2.7, 2.7, 2.8, 3.4], "600 K": [4.1, 4.1, 4.2, 4.9], "900 K": [6.4, 6.4, 6.5, 7.1]}, "seebeck_mass_in_electron_masses": {"300 K": [3.4, 3.4, 3.4, 3.5], "600 K": [3.9, 3.9, 4.0, 4.2], "900 K": [4.4, 4.4, 4.4, 4.5]}, "highest_power_factor_over_relaxation_time_1e10_W_per_m_K2_s": {"300 K": 8.9, "600 K": 20, "900 K": 23}, "doping_at_that_power_factor_per_cm3": {"300 K": 4e+20, "600 K": 1e+21, "900 K": 1e+21}, "seebeck_coefficient_at_that_power_factor_microvolt_per_K": {"300 K": 151, "600 K": 184, "900 K": 241}, "gap_of_these_bands_eV": 4.58}, "ground_state": {"method": "r²SCAN", "program": "dft", "energy_above_hull_meV_per_atom": 0, "magnetic_order": "none"}, "notes_on_the_results": {"notes": ["The bands have a gap of 4.58 eV, against a gap of 4.62 eV without spin–orbit coupling.", "Within 0.3 eV of their top, the valence bands have maxima at Γ (one valley), at a point near k = (0, 0.31, 0) (2 valleys, 0.17 eV lower), at the zone-boundary point k = (1, 0, −0.5) (one valley, 0.21 eV lower), at a point near k = (0.32, 0.01, −0.36) (2 valleys, 0.23 eV lower) and further off at other points. Here k is in the reciprocal axes of the conventional cell. Valleys with a barrier of under 15 meV between them count as one.", "The highest power factor is sought among the dopings of 10¹⁷ to 10²¹ per cm³ that give the coefficient the carriers' own sign, and leave the Fermi level within 0.5 eV of the gap. At 600 and 900 K it is still rising at one of those limits."], "on_the_method": {"known_error": "In our only tests with gaps over 1 eV in r²SCAN, on three oxides and TiCoSb, whose gaps reach 2.2 eV, it fell short of all 14 measured coefficients, typically by a third."}}, "run_times": {"this_property": ["r²SCAN+SOC single point with band energies, 3 runs (12 atoms, 75 k-points): from 16 s (bands at 33 k-points) to 26 s (bands at 191 k-points) on 16 vCPUs (AMD EPYC), summing to 59 s.", "BoltzTraP2, band interpolation and Boltzmann transport (12 atoms, 17 bands, 272 irreducible k-points): 12 s on 4 vCPUs (AMD EPYC).", "BoltzTraP2, band interpolation and search for valleys (12 atoms, 17 bands, 272 irreducible k-points): 4 s on 4 vCPUs (AMD EPYC).", "Together these used 17 vCPU-minutes."]}}